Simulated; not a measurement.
{"formula": "Ca6MgZn", "space_group": "I4/mmm", "property": "Bader charges", "method": {"name": "r²SCAN, with Bader's analysis of the density", "program": "our DFT code", "known_error": "In our tests on over 100 crystals, our DFT code's and VASP's mean charges of an element differed by 0.01 e in the median, and by about 0.3 e at most, in perchlorates, where our DFT code's match a calculation with all the electrons."}, "notes": ["Sites are numbered by element in the order of the structure's list, and are given only where an element's atoms differ by 0.05 e or more.", "A Bader charge is not an oxidation state: in a salt it's usually smaller, and in an alloy it also counts how the atoms share the space.", "Our own script averages the atoms' charges, and gives any maximum of the density on a bond between two like atoms of a non-metal or metalloid to those atoms.", "Electrons between the atoms, as in an electride, count as an atom's unless the density has a maximum there."], "values": {"mean_charges_e": {"Ca": 0.67, "Mg": -1.96, "Zn": -2.05}, "charges_of_unlike_sites_e": {"Ca1": -0.21, "Ca2": 1.11}, "mean_basin_volumes_Å3": {"Ca": 29.7, "Mg": 55.4, "Zn": 49.6}}, "structure": {"cell": {"a": 5.455, "c": 19.016}, "sites": [["Ca", "4e", 0, 0, 0.2481], ["Ca", "8g", 0, 0.5, 0.0982], ["Mg", "2a", 0, 0, 0], ["Zn", "2b", 0, 0, 0.5]], "relaxed_in": "r²SCAN", "starting_structure": "a calculated one from the Alexandria database"}, "ground_state": {"method": "r²SCAN", "program": "our DFT code", "energy_above_hull_meV_per_atom": 36, "magnetic_order": "none"}, "run_times": {"this_property": ["Our DFT code, r²SCAN single point with Bader charges (8 atoms, 392 k-points): 20 s on 4 vCPUs (AMD EPYC)."]}}